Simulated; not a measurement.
{"material": "amorphous Ge₂₈Ga₂₅Se₃₃Te₁₄", "family": "selector and phase-change alloys", "design": {"base": "Se", "second": "Ge", "second_percent": 28, "third": "Te", "third_percent": 14, "fourth": "Ga", "fourth_percent": 25}, "nominal_atomic_percent": {"Ga": 25.0, "Ge": 28.0, "Se": 33.0, "Te": 14.0}, "method": "One cell of this glass, which learned potentials quenched from the melt and DFT then relaxed. One cell's values scatter about the glass's. The melts were cooled under a load, which was chosen to bring six trial glasses near their measured densities. So fast a quench leaves more disorder than a real glass has, and the composition may really crystallise or unmix. VASP then calculated the cells in r²SCAN+rVV10 at one k-point, without spin. A cell counts as relaxed if no force is over 0.15 eV/Å. A learned potential proposes how the ions follow a strain or a field, and directions in which it slides are pinned. That can leave one cell's modulus a fifth too high. The moduli are Voigt's averages, an upper bound. Neighbours are counted within 0.4 Å of the sum of their covalent radii but not across four-membered rings, and their means are over the atoms. The mean bond length averages each kind of bond's median. The formation energy is from the elements' crystals and molecules, whose runs had their own cutoff and k-meshes, with no correction. The electrons' responses are plain r²SCAN's. The spectrum is of independent electrons on a finer mesh, with the empty bands raised by HSE06's shift. Tauc's line is fitted where α is 100,000 to 400,000 per cm. The index is at 1550 nm, from that spectrum alone. The index leaves out the defects' absorption, below the Tauc gap or under 0.25 eV in r²SCAN. A nearly gapless cell's index can be a fifth from the others'.", "check_against_measurements": {"summary": "Against measurements on chalcogenide films and glasses, this method's mean error, and its root-mean-square error in a change, were: density 3% low and 4% (32 cases, and 1 with no value); Young's modulus 14% low and 20% (32 cases); index 7% high and 11% (18 cases); dielectric constant κ 4% high and 24% (8 cases, and 2 with no value); Tauc gap 22% low and 29% (27 cases). Over amorphous materials of all sorts, they were 1% high and 2% for 50 bond lengths, and 1% high and 13% for 53 coordination numbers. Between like materials the Tauc gap did no better than predicting no change. There were too few cases to judge dielectric constant κ. No formation energy or thermal conductivity was compared.", "properties": {"density": {"bar": "met", "least_change_taken_as_resolved": "10%"}, "Young's modulus": {"bar": "missed, with an error in a change of 20%, against a bar of 13% and 44% for predicting no change", "least_change_taken_as_resolved": "22%"}, "refractive index": {"bar": "missed, with an error in a change of 11%, against a bar of 3.5% and 22% for predicting no change", "least_change_taken_as_resolved": "13%"}, "mean bond length": {"bar": "missed, with an error in a change of 2.7% among films, against a bar of 2% and 22% for predicting no change", "least_change_taken_as_resolved": "4%"}, "mean coordination number": {"bar": "missed, with an error in a change of 13% (15% among films), against a bar of 10% and 69% for predicting no change", "least_change_taken_as_resolved": "17%"}}, "failed": {"Tauc gap, between like materials": "an error in a change of 29%, against a bar of 9% and 24% for predicting no change"}}, "doubts": ["Its gap in r²SCAN is under 0.25 eV on the spectrum's finer mesh, and defect levels often inflate such a cell's ε∞, which here is 12.3."], "atoms_in_the_cell": {"Ga": 24, "Ge": 27, "Se": 32, "Te": 14}, "density_g_per_cm3": 4.971, "youngs_modulus_gpa": 38.554, "mean_coordination": 3.196, "mean_bond_length_angstrom": 2.524, "formation_energy_ev_per_atom": -0.253, "static_dielectric_constant": 21.215, "refractive_index": 3.588, "tauc_gap_ev": 1.031, "bulk_modulus_gpa": 27.56, "shear_modulus_gpa": 15.217, "electronic_dielectric_constant": 12.306, "hse06_gap_between_levels_at_gamma_ev": 0.657, "failures": [], "structure_from_the_learned_potential": {"cubic_cell_side_angstrom": 13.843, "positions_angstrom": {"Ga": [[4.384, 12.503, 5.733], [2.095, 4.758, 3.666], [11.784, 12.907, 2.783], [4.026, 5.019, 6.93], [10.162, 6.299, 6.333], [2.389, 4.842, 0.04], [12.644, 4.347, 12.017], [4.608, 2.657, 10.025], [3.484, 1.936, 6.304], [13.101, 13.108, 9.495], [4.658, 6.083, 10.788], [5.644, 12.617, 0.496], [7.414, 3.333, 7.623], [12.567, 13.279, 6.334], [12.166, 6.617, 8.902], [11.422, 2.575, 8.45], [9.28, 10.977, 11.344], [0.95, 8.053, 4.353], [4.799, 2.412, 2.952], [6.518, 8.77, 12.078], [11.357, 9.262, 2.931], [9.474, 7.759, 0.095], [3.004, 8.531, 0.689], [6.583, 8.424, 3.188]], "Ge": [[6.212, 11.634, 4.382], [2.751, 0.178, 12.05], [4.672, 5.237, 13.099], [2.922, 10.467, 13.046], [6.853, 1.698, 12.746], [5.536, 13.186, 7.88], [0.824, 10.109, 11.853], [5.909, 8.902, 7.557], [6.854, 4.152, 13.5], [7.002, 6.841, 10.676], [9.923, 3.045, 0.294], [4.897, 10.454, 11.479], [9.635, 12.131, 5.201], [5.446, 10.946, 9.057], [1.163, 7.606, 11.066], [7.79, 7.47, 8.482], [8.386, 7.016, 2.215], [1.955, 8.357, 6.555], [0.145, 11.749, 4.969], [4.445, 7.687, 4.082], [11.51, 13.093, 12.92], [12.445, 10.647, 12.975], [7.599, 0.142, 9.421], [0.715, 1.519, 12.946], [12.81, 0.701, 11.432], [13.456, 2.099, 1.427], [4.204, 7.433, 6.53]], "Se": [[7.666, 13.473, 4.672], [1.139, 3.734, 11.932], [11.245, 2.594, 10.94], [11.571, 12.007, 8.064], [11.825, 8.57, 0.616], [11.049, 0.563, 1.046], [12.866, 9.538, 4.822], [4.35, 2.261, 12.403], [0.104, 6.015, 3.612], [2.764, 9.196, 3.087], [12.091, 4.214, 0.583], [11.41, 10.024, 10.932], [0.238, 12.331, 2.65], [9.329, 13.23, 12.06], [12.002, 6.5, 11.266], [1.205, 11.916, 10.308], [2.021, 3.884, 6.004], [9.987, 11.218, 2.73], [3.233, 0.405, 4.517], [6.939, 3.099, 9.922], [3.395, 4.611, 9.285], [1.288, 6.975, 0.131], [6.389, 10.767, 2.139], [2.069, 3.174, 1.813], [11.123, 0.4, 4.665], [6.088, 12.534, 12.009], [5.561, 3.264, 6.037], [4.274, 5.544, 3.114], [7.842, 5.651, 6.778], [11.887, 4.772, 7.309], [3.53, 8.158, 10.334], [8.35, 9.803, 13.284]], "Te": [[9.228, 1.431, 7.411], [10.55, 6.783, 3.715], [0.155, 8.464, 8.476], [10.277, 8.363, 7.985], [3.395, 0.729, 8.675], [13.695, 1.359, 7.749], [7.546, 9.604, 5.494], [2.231, 11.041, 6.566], [7.944, 4.397, 2.094], [8.783, 5.625, 12.251], [5.44, 7.532, 0.372], [3.019, 12.698, 0.613], [8.119, 11.176, 8.991], [6.856, 0.836, 1.458]]}}, "structure_relaxed_by_dft": {"cubic_cell_side_angstrom": 13.847, "positions_angstrom": {"Ga": [[4.358, 12.493, 5.715], [2.075, 4.745, 3.628], [11.789, 12.999, 2.832], [4.078, 5.005, 6.893], [10.152, 6.321, 6.31], [2.382, 4.867, 13.785], [12.728, 4.385, 11.985], [4.628, 2.701, 9.987], [3.513, 1.929, 6.248], [13.053, 13.185, 9.673], [4.753, 6.104, 10.775], [5.479, 12.616, 0.452], [7.452, 3.334, 7.644], [12.602, 13.259, 6.436], [12.149, 6.635, 8.891], [11.464, 2.615, 8.44], [9.363, 11.012, 11.355], [0.955, 8.014, 4.342], [4.796, 2.443, 2.981], [6.518, 8.866, 12.141], [11.346, 9.187, 2.92], [9.4, 7.74, 0.169], [3.029, 8.493, 0.661], [6.527, 8.472, 3.195]], "Ge": [[6.194, 11.662, 4.332], [2.65, 0.052, 11.867], [4.699, 5.144, 13.044], [2.875, 10.376, 12.974], [6.849, 1.669, 12.669], [5.595, 13.181, 7.806], [0.732, 10.017, 11.889], [5.931, 8.911, 7.573], [6.903, 4.114, 13.514], [7.089, 6.922, 10.747], [10.192, 2.775, 0.148], [4.846, 10.44, 11.421], [9.628, 12.18, 5.265], [5.498, 10.966, 9.03], [1.241, 7.583, 11.015], [7.825, 7.504, 8.524], [8.264, 6.988, 2.258], [1.944, 8.314, 6.568], [0.056, 11.675, 4.995], [4.401, 7.711, 4.063], [11.362, 13.126, 13.112], [12.394, 10.481, 13.199], [7.652, 0.14, 9.54], [0.754, 1.518, 12.803], [12.616, 0.767, 11.601], [13.67, 2.016, 1.294], [4.237, 7.435, 6.525]], "Se": [[7.67, 13.503, 4.612], [1.203, 3.733, 11.786], [11.234, 2.697, 10.916], [11.56, 12.06, 8.175], [11.773, 8.178, 0.74], [10.56, 0.536, 1.24], [12.832, 9.444, 4.857], [4.377, 2.267, 12.337], [0.07, 5.983, 3.608], [2.718, 9.216, 3.055], [12.262, 4.091, 0.566], [11.476, 10.049, 10.981], [0.202, 12.27, 2.681], [9.255, 13.308, 11.957], [12.086, 6.559, 11.261], [1.191, 11.951, 10.414], [2.045, 3.883, 5.973], [10.039, 11.202, 2.793], [3.264, 0.395, 4.446], [6.946, 3.274, 9.931], [3.436, 4.676, 9.239], [1.264, 6.968, 0.134], [6.414, 10.784, 2.098], [2.055, 3.158, 1.729], [11.154, 0.417, 4.778], [5.963, 12.59, 11.992], [5.627, 3.265, 6.014], [4.241, 5.551, 3.097], [7.842, 5.676, 6.795], [11.9, 4.821, 7.269], [3.614, 8.185, 10.272], [8.408, 9.869, 13.312]], "Te": [[9.246, 1.392, 7.527], [10.508, 6.724, 3.723], [0.155, 8.495, 8.467], [10.281, 8.396, 7.94], [3.447, 0.746, 8.625], [13.757, 1.337, 7.851], [7.525, 9.642, 5.487], [2.195, 11.009, 6.509], [7.89, 4.368, 2.115], [8.82, 5.648, 12.292], [5.453, 7.485, 0.375], [2.85, 12.635, 0.486], [8.175, 11.25, 8.981], [6.685, 0.83, 1.417]]}}, "run_times": ["melt and quench on a learned NEP in LAMMPS, and an anneal on PET-MAD-S 1.6, 6 runs (97 to 103 atoms): 1,043 to 1,399 s each on 4 vCPUs (AMD EPYC, Intel Xeon).", "r²SCAN+rVV10 relaxation in VASP, 6 runs (97 to 103 atoms): 397 to 1,332 s each on 16 vCPUs (AMD EPYC, Intel Xeon).", "r²SCAN response to a field in VASP, 4 runs (97 to 103 atoms): 1,297 to 2,979 s each on 16 vCPUs (AMD EPYC, Intel Xeon).", "r²SCAN+rVV10 force constants in VASP, 4 runs (97 to 103 atoms): 366 to 672 s each on 16 vCPUs (AMD EPYC, Intel Xeon).", "r²SCAN+rVV10 elastic constants in VASP, 6 runs (97 to 103 atoms): 656 to 1,108 s each on 16 vCPUs (AMD EPYC, Intel Xeon).", "HSE06 levels in VASP, 4 runs (97 to 103 atoms): 188 to 264 s each on 16 vCPUs (AMD EPYC).", "r²SCAN optical spectrum in VASP, 4 runs (97 to 103 atoms): 385 to 535 s each on 16 vCPUs (AMD EPYC, Intel Xeon)."]}